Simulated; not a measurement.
{"formula": "SrCo2(AsO4)2", "space_group": "R-3", "property": "effective masses", "method": {"name": "r²SCAN+U without spin–orbit coupling or phonons, as the bare bands' conductivity masses, averaged over each edge's carriers at 300 K", "program": "The DFT code and BoltzTraP2 26.3.1"}, "notes": ["A carrier's mass is the harmonic mean over directions.", "The distance to the next band is the least at one k-point, among the states within 0.1 eV of the edge.", "A density-of-states mass is that of one band with both spins which would hold as many carriers.", "The moments are held in their order, which a real crystal may have lost at 300 K. Another order, even of nearly the same energy, can halve or double a heavy mass.", "Values are capped at 50 mₑ. A heavier mass is only rough, and the interpolation's noise can make it far too light.", "These masses can depend strongly on the U, and with the same U two codes differed by a quarter in one of our tests. Real carriers in such a crystal may hop as small polarons, which are left out.", "Coordinates of k are in the reciprocal axes of the conventional cell.", "The remaining notes are on the crystal's structure and ground state.", "In our tests on oxides, the gap in r²SCAN with a U missed measured ones by 0.5 eV on average, and was about as often too wide as too narrow.", "r²SCAN+U can choose the wrong magnetic order, or give one to a crystal that really has none."], "caution": "Some of these results are doubtful; see the notes after them.", "values": {"electron_mass_mₑ": 0.41, "electron_masses_by_direction_mₑ": {"in the ab plane": 0.38, "along c": 0.47}, "electron_density_of_states_mass_mₑ": 0.25, "effective_density_of_conduction_states_at_300_K_per_cm3": 3.2e+18, "conduction_bottom_at": "Γ", "distance_to_the_next_conduction_band_of_its_spin_eV": 2.02, "distance_to_the_conduction_bottom_of_the_other_spin_eV": 0.19, "hole_mass_mₑ": 16, "hole_masses_by_direction_mₑ": {"in the ab plane": 11, "along c": "over 50"}, "hole_density_of_states_mass_mₑ": 16, "effective_density_of_valence_states_at_300_K_per_cm3": 1.6e+21, "valence_top_at": "near k = (0.33, 0.33, 0)", "distance_to_the_next_valence_band_of_its_spin_eV": 0.28, "distance_to_the_valence_top_of_the_other_spin_eV": 0.26}, "structure": {"cell": {"a": 4.996, "c": 22.101}, "sites": [["Sr", "3a", 0, 0, 0], ["Co", "6c", 0, 0, 0.1723], ["As", "6c", 0, 0, 0.4201], ["O", "6c", 0, 0, 0.3452], ["O", "18f", 0.0005, 0.3514, 0.778]], "relaxed_in": "r²SCAN+U (U = 2.3 eV on Co)", "starting_structure": "a calculated one from the Open Quantum Materials Database"}, "ground_state": {"method": "r²SCAN+U", "program": "dft", "energy_above_hull_meV_per_atom": 19, "magnetic_order": "ferromagnetic", "kind_of_order_is_decided_in_this_method": false}, "notes_on_the_results": {"notes": ["Holes, whose edge lies at a point near k = (0.33, 0.33, 0): 10.6 mₑ in the ab plane and 2400 along c, with a harmonic mean of 15.8. Their density-of-states mass, that of one band with both spins which would hold as many carriers as all their valleys do, is 15.9 mₑ. At the edge's own wavevector, the next band of its spin lies 0.52 eV lower. Among the states within 0.1 eV of the edge, that vertical distance falls to about 0.28 eV. The other spin's edge lies about 0.26 eV lower.", "The remaining notes are on the crystal's structure and ground state.", "The crystal lies 19 meV per atom above another structure of this formula, one from the Materials Project in space group P-1.", "The magnetic order is undecided, since the lowest states are too close to rank with confidence.", "The gap depends on the order: in r²SCAN+U and on the same k-points, another state, with opposed spins and no net moment, has a gap that is 0.09 eV wider."], "on_the_method": {"known_error": "We have no test on magnets or on bands as narrow as its holes', whose masses depend strongly on the functional and the U, and whose real carriers often hop as small polarons."}}, "run_times": {"this_property": ["r²SCAN+U single point with band energies, 7 runs (13 atoms, 256 k-points, spin-polarised): from 10 s (bands at 1 k-point) to 26 s (bands at 320 k-points) on 16 vCPUs (AMD EPYC), summing to 2.0 min.", "BoltzTraP2, band interpolation and Boltzmann transport (13 atoms, 6 bands, 435 irreducible k-points): 26 s on 4 vCPUs (AMD EPYC).", "Together these used 34 vCPU-minutes."]}}